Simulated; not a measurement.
{"molecule": "Nb(O)Me", "what": "The cross section and rate for the ionisation of methyloxoniobium by electrons, with its polarisability, in the gas", "formula": "CH3NbO", "ligands": {"Me": "methyl"}, "about": "Each species is calculated as one molecule in vacuum, in its lowest form found. Molecules are chosen to fill series, and some have never been made.", "series": ["The ions of M(O)Me, in the gas", "The ions of Nb(O)X, in the gas", "The ions of Nb(O)Meₙ, in the gas"], "method": {"structure": "The lowest form found of the neutral, a triplet, from starts that the learned potential OrbMol-v2 proposed. It was relaxed in ωB97X-D3(BJ), in PySCF.", "cross_section": "The binary-encounter-Bethe (BEB) model of Kim and Rudd (Phys. Rev. A 50, 3954), a formula with no fitted constant, on the binding and kinetic energies of Hartree–Fock orbitals from PySCF 2.15.1. Those are in def2-TZVP. The level with the largest share (98%) of the orbital that ωB97X-D3(BJ)'s ion lacks is moved to ωB97M-V's vertical ionisation energy, as is any that lies above that, and the others keep Hartree–Fock's energies, which are often too deep. The rates depend strongly on those levels, so they're rougher than the peak. It's the total over all the ions that a collision gives, but leaves out excitation followed by autoionisation. Orbitals of like energies are listed together. Atoms beyond Ne have that basis uncontracted, and SBKJC core potentials, after Huo and Kim (Chem. Phys. Lett. 319, 576). Ionisation from those cores is left out.", "on_G₀W₀'s_levels": "The same sum, on ωB97X-D3(BJ)'s orbitals in that basis, with their binding energies from PySCF's G₀W₀ (density-fitted, by analytic continuation), and with no level moved. Each estimates a band of the photoelectron spectrum, without spin–orbit coupling, though beyond about 20 eV a real band often breaks up into satellites. Levels that DFT puts deeper than 40 eV only keep DFT's energies, and are marked so. A level's make-up is Löwdin's, in the free atoms' orbitals. Each spin has levels of its own, which only roughly stand for the ion's multiplets.", "dipole_and_polarisability": "ωB97M-V without its VV10 term, in PySCF, with all electrons in x2c-TZVPPall and diffuse functions. The polarisability is the electronic part alone, from the dipole in small static fields."}, "checks_against_measurements": ["On 1 measured peak cross section of a transition metal's compound, BEB on Hartree–Fock's levels is off by 0.30 Å² (2.0%), but that is too few to judge. BEB on G₀W₀'s levels is off by 9.7%.", "The rates, and the cross sections away from the peak, aren't checked.", "On 23 measured first photoelectron bands of transition metals' compounds (mostly closed shells), G₀W₀ is off by a mean of 0.25 eV (2.6%) and at most 0.7 eV, which passes the limit of 5% that was set beforehand. Their deeper levels aren't checked.", "On 16 measured polarisabilities (of hydrides, halides, three metallocenes and OsO4), ωB97M-V is off by a mean of 0.31 Å³ (3.6%), which passes the limit of 6% that was set beforehand, as do its trends. It had no case like this one, so this counts as unchecked."], "vertical_ionisation_energy_eV": {"ωB97M-V": 7.31, "PBE0-D3(BJ)": 7.42, "r²SCAN-D4": 7.43, "B2GP-PLYP-D3(BJ)": 7.26, "CCSD(T)": 7.33}, "Hartree–Fock_orbitals_[binding_eV,kinetic_eV,electrons]": [[7.9, 23.4, 1, "moved to the ionisation energy"], [9.8, 45.3, 1], [10.7, 34.1, 2], [12.8, 49.2, 2], [13.3, 61.4, 1], [13.6, 55.3, 2], [13.9, 63.8, 1], [14.7, 25.9, 3], [14.8, 29.1, 1], [24.6, 33.2, 2], [31.2, 81.3, 1], [32.2, 83.3, 1], [44.4, 46.2, 2], [47.6, 45.3, 3], [48.3, 45.0, 1], [74.7, 30.9, 1], [76.8, 30.6, 1], [304.4, 435.9, 2], [558.8, 794.6, 2]], "BEB_cross_section_Å²": {"8 eV": 0.116, "10 eV": 0.466, "12 eV": 1.0, "15 eV": 2.09, "20 eV": 4.29, "30 eV": 7.01, "50 eV": 9.06, "70 eV": 9.5, "100 eV": 9.25, "200 eV": 7.41, "500 eV": 4.4, "1000 eV": 2.68}, "its_peak": {"eV": 73, "Å²": 9.51}, "BEB_rate_coefficient_for_Maxwellian_electrons_m³_per_s": {"kT = 2 eV": {"value": 6e-16, "with_the_methods'_highest_and_lowest_ionisation_energies": [5.6e-16, 6.1e-16]}, "kT = 3 eV": {"value": 3.4e-15, "with_the_methods'_highest_and_lowest_ionisation_energies": [3.3e-15, 3.4e-15]}, "kT = 5 eV": {"value": 1.7e-14, "with_the_methods'_highest_and_lowest_ionisation_energies": [1.7e-14, 1.7e-14]}, "kT = 10 eV": {"value": 7.5e-14, "with_the_methods'_highest_and_lowest_ionisation_energies": [7.4e-14, 7.5e-14]}}, "on_G₀W₀'s_levels": {"G₀W₀_levels_[binding_eV,kinetic_eV,electrons,make-up]": [[7.4, 25.9, 1, "44% Nb 4d, 43% Nb 5s"], [7.7, 44.0, 1, "91% Nb 4d"], [9.9, 34.8, 2, "65% C 2p"], [12.0, 56.7, 5, "70% O 2p"], [12.2, 60.8, 1, "66% O 2p, 24% Nb 4d"], [13.7, 25.5, 2, "56% C 2p, 37% H 1s"], [13.8, 28.3, 2, "52% C 2p, 32% H 1s"], [21.5, 34.0, 2, "51% C 2s, 41% H 1s"], [26.7, 84.4, 2, "80% O 2s"], [40.3, 45.7, 2, "98% Nb 4p", "DFT's"], [41.9, 45.1, 3, "96% Nb 4p", "DFT's"], [42.7, 45.0, 1, "91% Nb 4p", "DFT's"], [66.5, 30.9, 2, "97% Nb 4s", "DFT's"], [278.5, 435.5, 2, "99% C 1s", "DFT's"], [522.6, 793.9, 2, "100% O 1s", "DFT's"]], "BEB_cross_section_Å²": {"8 eV": 0.124, "10 eV": 0.662, "12 eV": 1.39, "15 eV": 2.98, "20 eV": 5.45, "30 eV": 8.45, "50 eV": 10.6, "70 eV": 11.0, "100 eV": 10.7, "200 eV": 8.44, "500 eV": 4.97, "1000 eV": 3.02}, "its_peak": {"eV": 70, "Å²": 11.0}, "BEB_rate_coefficient_for_Maxwellian_electrons_m³_per_s": {"kT = 2 eV": 8.2e-16, "kT = 3 eV": 4.6e-15, "kT = 5 eV": 2.2e-14, "kT = 10 eV": 9.2e-14}, "agreement": "Its first level, at 7.38 eV, is 1% above ωB97M-V's vertical ionisation energy without its spin–orbit shift. Its peak is 16% above that on Hartree–Fock's levels, and its rate at kT = 3 eV is 35% above theirs."}, "in_ωB97M-V": {"dipole_moment_D": 3.96, "mean_polarisability_Å³": 12.1}, "atoms_in_ωB97X-D3(BJ)_Å": "Nb 0.000 0.000 0.000; O -0.921 0.575 -1.282; C 0.368 -2.120 -0.245; H 1.448 -2.321 -0.282; H -0.081 -2.512 -1.159; H -0.044 -2.683 0.605", "run_times": ["ωB97X-D3(BJ) relaxations of a neutral species, with its vibrations, and its single points in four functionals and with spin–orbit coupling, and its ions at that structure, its Hartree–Fock orbitals and its dipole in small fields, in PySCF (6 atoms): 830 s on 4 vCPUs (AMD EPYC).", "ωB97X-D3(BJ) single points of a neutral and its cation, with the neutral's Hartree–Fock orbitals and G0W0 levels, in PySCF (6 atoms): 43 s on 4 vCPUs (Intel Xeon)."]}